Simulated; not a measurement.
{"formula": "MgS", "space_group": "Fm-3m", "property": "point defect", "of": {"defect": "N on S's site"}, "method": {"name": "HSE06 supercell at one k-point, with the atoms held where r²SCAN left them after a search in PBEsol, and corrected for its size", "program": "VASP 6.6.1, with our DFT code for the band gap and the permittivities, and pydefect 0.10.1 for the correction", "known_error": "Only two deep acceptors' levels were checked, which were 0.06 and 0.13 eV deeper than measured; it binds localised holes less deeply than our study in r²SCAN, by up to 2 eV in the widest gaps."}, "notes": ["The remaining notes are on the crystal's structure and ground state.", "The gap in r²SCAN is typically 20 to 30% too narrow, by our tests."], "caution": "Some of these results are doubtful; see the notes after them.", "values": {"host_band_gap_eV": 3.81, "stable_charges": null, "transition_levels": [{"charges": "+2/-1", "above_valence_band_eV": null, "below_conduction_band_eV": null}]}, "structure": {"cell": {"a": 5.204}, "sites": [["Mg", "4a", 0, 0, 0], ["S", "4b", 0.5, 0.5, 0.5]], "relaxed_in": "r²SCAN", "starting_structure": "a measured one from the Crystallography Open Database"}, "ground_state": {"method": "r²SCAN", "program": "our DFT code", "energy_above_hull_meV_per_atom": 0, "magnetic_order": "none"}, "notes_on_the_results": {"notes": ["Charges from +3 to −1 were calculated, in a supercell of 54 atoms whose images lie 11.0 Å apart. There, at one mean-value k-point, away from Γ, VASP relaxed 18 defect structures with PBEsol, and then, with r²SCAN, the best at each charge that the defect held. A relaxation stops, often at its first step in the second functional, once it is predicted to gain under 4 meV more in the first or 8 meV in the second, and that gain is counted. One that runs out of steps may have up to 50 meV left. The size correction (after Kumagai and Oba) uses a static permittivity of 14.5.", "VASP then ran HSE06 on four of the defect's structures and on the perfect cell, with the atoms held. Those are the states that were stable in r²SCAN or might become so, and the hybrid hasn't tested any other charge. The valence-band top is the perfect cell's highest level, moved by r²SCAN's step from its k-point to the true top, and the gap of 3.8 eV is HSE06's by our DFT code.", "The study in r²SCAN has these doubts. The closed shell at a charge of +1 came out unstable beside a stable open one, from whose structure it wasn't started. So a lower form or spin of it may have been missed, and its energy and levels aren't settled. The hybrid ran only on its structures, so a level beside a charge of +1 isn't settled here either.", "As the Fermi level rises through the gap, the defect's charge seems to go from +2 to −1. (+2/−1) isn't settled, and came out 0.81 eV above the valence-band top and 3.00 eV below the conduction-band bottom. It takes more than one electron at once (negative U), and there the charge +1 lies 0.31 eV higher and 0 lies 0.21 eV higher.", "Counting from the valence-band top, the study from r²SCAN's energies, in the same gap, has (+2/0) unsettled at 0.74 eV; (0/−1) at 0.85 eV. That study's energy at a charge of 0 isn't plain r²SCAN's, whose self-interaction tends to spread a carrier. The trapped hole's energy is taken from its orbital, as calculated in the same structure without that carrier. Not all of that study's levels are settled.", "At a charge of −1, it has 6 Mg at 2.25 Å, where S had 6 Mg at 2.60 Å. At a charge of +2, with one unpaired electron and 77% of the atoms' spin on one N, it has 1 S at 1.69 Å and 2 Mg at 2.06 Å, where S had 6 Mg at 2.60 Å, and lies 2.2 Å off the site.", "With self-interaction taken out, the study in r²SCAN traps a hole 0.85 eV from the valence-band top, at a charge of 0. Methods can differ by half an eV or more on such a carrier, even on one structure.", "At a charge of +2 it has moved so far that it is really an interstitial beside a vacancy. Only the nearest neighbours are listed, so longer bonds may be left out.", "HSE06 often makes so wide a gap too narrow, by a few tenths of an eV or, in the widest, by over 2 eV, so levels may lie further from one edge or both than is given, and one just inside the true gap may be missed.", "The remaining notes are on the crystal's structure and ground state.", "Learned potentials relaxed some other structures of this formula and put them higher, and DFT didn't calculate them, so one may still be lower."]}, "run_times": {"this_property": ["Our DFT code, r²SCAN single point (2 atoms, 6×6×6 k-mesh): 3 s on 4 vCPUs (Intel Xeon).", "Our DFT code, HSE06 single point with band energies (2 atoms, 5×5×5 k-mesh, bands at 3 k-points): 2 s on 16 vCPUs (AMD EPYC 9R45).", "Our DFT code, r²SCAN single point with band energies (2 atoms, 8×8×8 k-mesh, bands at 4 k-points): 6 s on 4 vCPUs (Intel Xeon).", "Our DFT code, r²SCAN DFPT Γ-point phonons, permittivity and Born charges with their ground state (2 atoms, 6×6×6 k-mesh, 6×6×6 k-mesh for the density and further k-points of its own for the field's response): 13 s on 4 vCPUs (Intel Xeon).", "pydefect, finite-size charge corrections, 29 runs: 1 to 3 s each on 4 vCPUs (AMD EPYC), summing to 63 s.", "Its runs, timed or not, include those on the perfect crystal, and the semilocal search for the defect's structures."]}}